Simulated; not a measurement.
{"series": "Ions by the loss of X from Ge(OMe)3X, in the gas", "what_changes": "the ligand X", "about": "These values are gathered from the members' own records, and the series may have further members that aren't given here. A pair of members is compared in the methods that have both. The methods disagree on it if two put it in opposite orders, each by more than any stated margin, and it's otherwise too close to tell if one is within that margin. Signs are counted likewise. A percentage is null where the mean size is within the margin. Agreement between methods doesn't show that they're right.", "quantities": [{"quantity": "the threshold at 0 K of dissociative attachment, with the electron on what is lost, in eV", "methods_and_checks": ["A threshold is the least energy that an electron has to bring for the parts at rest, with no barrier or resonance calculated, and a negative one means that the step gives out energy. Single points in PySCF, in a triple-zeta basis with diffuse functions (quadruple zeta for CCSD(T)), on ωB97X-D3(BJ) structures, with a shared spin–orbit shift and, unless the value is vertical, zero-point energy. A member may never have been made. Each ion has the lowest form that any start reached. Other isomers weren't searched for, and may lie lower. Thresholds of attachment aren't checked against measurements."], "members": [{"member": "e⁻ + GeH(OMe)3 → Ge(OMe)3 + H⁻ (X = H)", "ωB97M-V": 2.7, "PBE0-D3(BJ)": 2.73, "r²SCAN-D4": 2.59, "B2GP-PLYP-D3(BJ)": 2.92, "CCSD(T)": 2.85}, {"member": "e⁻ + GeMe(OMe)3 → Ge(OMe)3 + CH3⁻ (X = Me)", "ωB97M-V": 3.4, "PBE0-D3(BJ)": 3.4, "r²SCAN-D4": 3.23, "B2GP-PLYP-D3(BJ)": 3.46}, {"member": "e⁻ + Ge(OMe)4 → Ge(OMe)3 + OCH3⁻ (X = OMe, methoxo)", "ωB97M-V": 2.34, "PBE0-D3(BJ)": 2.24, "r²SCAN-D4": 2.13, "B2GP-PLYP-D3(BJ)": 2.42, "CCSD(T)": 2.53}], "agreement": {"margin": 0.05, "all methods": {"on_each_member's_sign": {"agree": 3, "disagree": 0}, "on_each_pair's_order": {"agree": 3, "disagree": 0}}, "PBE0-D3(BJ) against ωB97M-V": {"on_each_member's_sign": {"agree": 3, "disagree": 0}, "on_each_pair's_order": {"agree": 3, "disagree": 0}, "mean_difference": -0.0233, "mean_absolute_difference_as_percent_of_the_mean_size": 1.5, "mean_absolute_difference_in_changes_between_members_as_percent_of_their_mean_size": 12.3}, "r²SCAN-D4 against ωB97M-V": {"on_each_member's_sign": {"agree": 3, "disagree": 0}, "on_each_pair's_order": {"agree": 3, "disagree": 0}, "mean_difference": -0.163, "mean_absolute_difference_as_percent_of_the_mean_size": 5.8, "mean_absolute_difference_in_changes_between_members_as_percent_of_their_mean_size": 9.4}, "B2GP-PLYP-D3(BJ) against ωB97M-V": {"on_each_member's_sign": {"agree": 3, "disagree": 0}, "on_each_pair's_order": {"agree": 3, "disagree": 0}, "mean_difference": 0.12, "mean_absolute_difference_as_percent_of_the_mean_size": 4.3, "mean_absolute_difference_in_changes_between_members_as_percent_of_their_mean_size": 15.1}, "CCSD(T) against ωB97M-V": {"on_each_member's_sign": {"agree": 2, "disagree": 0}, "on_each_pair's_order": {"agree": 1, "disagree": 0}, "mean_difference": 0.17, "mean_absolute_difference_as_percent_of_the_mean_size": 6.7, "mean_absolute_difference_in_changes_between_members_as_percent_of_their_mean_size": 11.1}}}, {"quantity": "the threshold at 0 K of dissociative ionisation, in eV", "methods_and_checks": ["A threshold is the least energy that an electron has to bring for the parts at rest, with no barrier or resonance calculated, and a negative one means that the step gives out energy. Single points in PySCF, in a triple-zeta basis with diffuse functions (quadruple zeta for CCSD(T)), on ωB97X-D3(BJ) structures, with a shared spin–orbit shift and, unless the value is vertical, zero-point energy. A member may never have been made. Each ion has the lowest form that any start reached. Other isomers weren't searched for, and may lie lower. The check that follows covers only the members that are marked as within it. On 16 measured thresholds of dissociative ionisation (of halomethanes, three hydrides and three carbonyls), ωB97M-V is off by a mean of 0.25 eV (2.1%), which passes the limit of 3% that was set beforehand, as do its trends."], "members": [{"member": "e⁻ + GeH(OMe)3 → Ge(OMe)3⁺ + H + 2 e⁻ (X = H)", "ωB97M-V": 10.54, "PBE0-D3(BJ)": 10.44, "r²SCAN-D4": 10.46, "B2GP-PLYP-D3(BJ)": 10.4, "CCSD(T)": 10.54}, {"member": "e⁻ + GeMe(OMe)3 → Ge(OMe)3⁺ + CH3 + 2 e⁻ (X = Me)", "ωB97M-V": 10.54, "PBE0-D3(BJ)": 10.45, "r²SCAN-D4": 10.29, "B2GP-PLYP-D3(BJ)": 10.38}, {"member": "e⁻ + Ge(OMe)4 → Ge(OMe)3⁺ + OCH3 + 2 e⁻ (X = OMe, methoxo)", "ωB97M-V": 10.89, "PBE0-D3(BJ)": 10.74, "r²SCAN-D4": 10.71, "B2GP-PLYP-D3(BJ)": 10.89, "CCSD(T)": 11.03}], "agreement": {"margin": 0.05, "all methods": {"on_each_member's_sign": {"agree": 3, "disagree": 0}, "on_each_pair's_order": {"agree": 2, "disagree": 0, "too_close_to_tell": 1}}, "PBE0-D3(BJ) against ωB97M-V": {"on_each_member's_sign": {"agree": 3, "disagree": 0}, "on_each_pair's_order": {"agree": 2, "disagree": 0, "too_close_to_tell": 1}, "mean_difference": -0.113, "mean_absolute_difference_as_percent_of_the_mean_size": 1.1, "mean_absolute_difference_in_changes_between_members_as_percent_of_their_mean_size": 17.1}, "r²SCAN-D4 against ωB97M-V": {"on_each_member's_sign": {"agree": 3, "disagree": 0}, "on_each_pair's_order": {"agree": 2, "disagree": 0, "too_close_to_tell": 1}, "mean_difference": -0.17, "mean_absolute_difference_as_percent_of_the_mean_size": 1.6, "mean_absolute_difference_in_changes_between_members_as_percent_of_their_mean_size": 48.6}, "B2GP-PLYP-D3(BJ) against ωB97M-V": {"on_each_member's_sign": {"agree": 3, "disagree": 0}, "on_each_pair's_order": {"agree": 2, "disagree": 0, "too_close_to_tell": 1}, "mean_difference": -0.1, "mean_absolute_difference_as_percent_of_the_mean_size": 0.9, "mean_absolute_difference_in_changes_between_members_as_percent_of_their_mean_size": 45.7}, "CCSD(T) against ωB97M-V": {"on_each_member's_sign": {"agree": 2, "disagree": 0}, "on_each_pair's_order": {"agree": 1, "disagree": 0}, "mean_difference": 0.07, "mean_absolute_difference_as_percent_of_the_mean_size": 0.7, "mean_absolute_difference_in_changes_between_members_as_percent_of_their_mean_size": 40.0}}}, {"quantity": "the threshold at 0 K of dissociative attachment, with the electron on what remains, in eV", "methods_and_checks": ["A threshold is the least energy that an electron has to bring for the parts at rest, with no barrier or resonance calculated, and a negative one means that the step gives out energy. Single points in PySCF, in a triple-zeta basis with diffuse functions (quadruple zeta for CCSD(T)), on ωB97X-D3(BJ) structures, with a shared spin–orbit shift and, unless the value is vertical, zero-point energy. A member may never have been made. Each ion has the lowest form that any start reached. Other isomers weren't searched for, and may lie lower. Thresholds of attachment aren't checked against measurements."], "members": [{"member": "e⁻ + GeH(OMe)3 → Ge(OMe)3⁻ + H (X = H)", "ωB97M-V": 0.85, "PBE0-D3(BJ)": 0.88, "r²SCAN-D4": 0.86, "B2GP-PLYP-D3(BJ)": 0.95, "CCSD(T)": 1.0}, {"member": "e⁻ + GeMe(OMe)3 → Ge(OMe)3⁻ + CH3 (X = Me)", "ωB97M-V": 0.84, "PBE0-D3(BJ)": 0.89, "r²SCAN-D4": 0.69, "B2GP-PLYP-D3(BJ)": 0.93}, {"member": "e⁻ + Ge(OMe)4 → Ge(OMe)3⁻ + OCH3 (X = OMe, methoxo)", "ωB97M-V": 1.19, "PBE0-D3(BJ)": 1.18, "r²SCAN-D4": 1.11, "B2GP-PLYP-D3(BJ)": 1.44, "CCSD(T)": 1.5}], "agreement": {"margin": 0.05, "all methods": {"on_each_member's_sign": {"agree": 3, "disagree": 0}, "on_each_pair's_order": {"agree": 2, "disagree": 0, "too_close_to_tell": 1}}, "PBE0-D3(BJ) against ωB97M-V": {"on_each_member's_sign": {"agree": 3, "disagree": 0}, "on_each_pair's_order": {"agree": 2, "disagree": 0, "too_close_to_tell": 1}, "mean_difference": 0.0233, "mean_absolute_difference_as_percent_of_the_mean_size": 3.1, "mean_absolute_difference_in_changes_between_members_as_percent_of_their_mean_size": 17.1}, "r²SCAN-D4 against ωB97M-V": {"on_each_member's_sign": {"agree": 3, "disagree": 0}, "on_each_pair's_order": {"agree": 2, "disagree": 0, "too_close_to_tell": 1}, "mean_difference": -0.0733, "mean_absolute_difference_as_percent_of_the_mean_size": 8.3, "mean_absolute_difference_in_changes_between_members_as_percent_of_their_mean_size": 45.7}, "B2GP-PLYP-D3(BJ) against ωB97M-V": {"on_each_member's_sign": {"agree": 3, "disagree": 0}, "on_each_pair's_order": {"agree": 2, "disagree": 0, "too_close_to_tell": 1}, "mean_difference": 0.147, "mean_absolute_difference_as_percent_of_the_mean_size": 15.3, "mean_absolute_difference_in_changes_between_members_as_percent_of_their_mean_size": 45.7}, "CCSD(T) against ωB97M-V": {"on_each_member's_sign": {"agree": 2, "disagree": 0}, "on_each_pair's_order": {"agree": 1, "disagree": 0}, "mean_difference": 0.23, "mean_absolute_difference_as_percent_of_the_mean_size": 22.5, "mean_absolute_difference_in_changes_between_members_as_percent_of_their_mean_size": 47.1}}}]}